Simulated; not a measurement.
{"formula": "K3Fe(PO4)2", "space_group": "P-3m1", "property": "orbital make-up of the electronic states", "method": {"name": "r²SCAN+U (U = 2.5 eV on Fe), with Löwdin's projections of the states", "program": "our DFT code", "known_error": "In our tests on eleven compounds of Cr to Ni, VASP's U, which acts on other orbitals than our DFT code's, gave the d states 1 to 9 points more of the valence edge, in one made the lowest empty state another band's, and moved the d states' centre up by up to 0.4 eV and the anion's p down by up to 0.6 in the five where those were compared, while another choice of orbitals often changes a share by 10 to 60% of itself."}, "notes": ["Our DFT code projects the states on free atoms' orbitals, made orthogonal by Löwdin's method, and our own script averages over energy, so counts and shares are approximate.", "A shell's centre is the mean energy of the middle 80% of its filled states, over all its element's atoms, and its marks are the means around their 10% and 90% points. Its count includes its share of the bonds, so a formally empty shell has one too.", "What a shell has below the lowest energy that is counted, as in the 2s bands of N, O and F, is left out, so its count can be short.", "Energies are from the valence-band top, and states are counted down to −12 eV, or −17 for K 3p. A shell may have gaps between its marks, so its centre is a mean and needn't be a level. Weight in a distant band can pull a mark far out, and the centre too.", "The U lowers the filled states of the shell that it acts on and raises the empty ones, so these figures depend on its size.", "The shares of the highest filled and the lowest empty state are means over any states that are degenerate with them. Those within 0.3 eV can differ, since a flatter band nearby can outweigh that state.", "The rest of the states lies in shells that aren't named, such as most elements' outer s, or in no orbital, as between the atoms. Most metals' empty p shells aren't projected on, so their neighbours' counts and shares take in part of that weight.", "The remaining notes are on the crystal's structure and ground state.", "In our tests on oxides, the gap in r²SCAN with a U missed measured ones by 0.5 eV on average, and was about as often too wide as too narrow.", "r²SCAN+U can choose the wrong magnetic order, or give one to a crystal that really has none."], "caution": "The crystal's structure or ground state is in some doubt; see the notes after the results.", "values": {"filled_shells": {"K 3p": {"electrons_per_atom": 6.0, "centre_eV": -11.58, "lower_mark_eV": -11.9, "upper_mark_eV": -11.4}, "Fe 3d": {"electrons_per_atom": 5.6, "centre_eV": -6.26, "lower_mark_eV": -8.3, "upper_mark_eV": -2.5}, "P 3p": {"electrons_per_atom": 1.1, "centre_eV": -4.9, "lower_mark_eV": -7.2, "upper_mark_eV": -2.4}, "O 2p": {"electrons_per_atom": 5.1, "centre_eV": -2.71, "lower_mark_eV": -6.7, "upper_mark_eV": -0.4}}, "shares_within_0.3_eV_of_the_valence_band_top_percent": {"O 2p": 97, "Fe 3d": 1, "the rest": 1}, "shares_within_0.3_eV_of_the_conduction_band_bottom_percent": {"Fe 3d": 89, "O 2p": 10, "P 3p": 1, "the rest": 1}, "shares_of_the_highest_filled_state_percent": {"O 2p": 97, "Fe 3d": 1, "the rest": 1}, "shares_of_the_lowest_empty_state_percent": {"Fe 3d": 92, "O 2p": 5, "P 3p": 1, "the rest": 2}}, "structure": {"cell": {"a": 5.388, "c": 7.499}, "sites": [["K", "1a", 0, 0, 0], ["K", "2d", "1/3", "2/3", 0.2702], ["Fe", "1b", 0, 0, 0.5], ["P", "2d", "1/3", "2/3", 0.726], ["O", "2d", "1/3", "2/3", 0.9269], ["O", "6i", 0.1768, 0.8232, 0.6556]], "relaxed_in": "r²SCAN+U (U = 2.5 eV on Fe)", "starting_structure": "a calculated one, made by putting other elements into a structure from the Materials Project or the Crystallography Open Database and relaxing it with the learned potential PET-OMat"}, "ground_state": {"method": "r²SCAN+U", "program": "our DFT code", "energy_above_hull_meV_per_atom": 11, "magnetic_order": "antiferromagnetic"}, "notes_on_the_results": {"notes": ["The highest energy at which K 3p holds most of the states is −11.33 eV, and the next band begins 2.20 eV above that.", "The remaining notes are on the crystal's structure and ground state.", "The crystal lies 11 meV per atom above another structure of this formula, one built by analogy with a form of Na₃FeP₂O₈, in space group C2/c."]}, "run_times": {"this_property": ["Our DFT code, r²SCAN+U single point with density of states (28 atoms, 6×6×6 k-mesh, 12×12×12 k-mesh for the density of states, spin-polarised): 4.5 min on 16 vCPUs (Intel Xeon)."]}}